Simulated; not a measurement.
{"formula": "Na2MnTi2Se6", "space_group": "C2/m", "property": "band gap", "method": {"name": "HSE06, without phonons or spin–orbit coupling", "program": "dft", "known_error": "In our tests on 44 magnetic insulators of 3d metals, HSE06 missed the measured gap, mostly an edge of absorption, by 0.7 eV on average, and was usually too wide."}, "notes": ["The least direct gap is taken within one spin.", "HSE06 can hold up moments and open a false gap in a compound that is really a metal, as many with one d electron or a mixed valence are.", "Coordinates of k are in the reciprocal axes of the conventional cell.", "The remaining notes are on the crystal's structure and ground state.", "r²SCAN can choose the wrong magnetic order, or give one to a crystal that really has none."], "values": {"band_gap_eV": 0.94, "gap_type": "between opposite spins", "valence_top_at": "zone-boundary point k = (0.5, 0.5, 0)", "conduction_bottom_at": "zone-boundary point k = (0, 1, 0)", "least_direct_gap_eV": 1.02, "least_direct_gap_at": "zone-boundary point k = (0, 1, 0)"}, "structure": {"cell": {"a": 6.444, "b": 11.285, "c": 7.296, "beta": 106.88}, "sites": [["Na", "4g", 0, 0.162, 0], ["Mn", "2c", 0, 0, 0.5], ["Ti", "4h", 0, 0.3324, 0.5], ["Se", "4i", 0.2768, 0, 0.2916], ["Se", "8j", 0.241, 0.1726, 0.7096]], "relaxed_in": "r²SCAN", "starting_structure": "a calculated one from the Alexandria database"}, "ground_state": {"method": "r²SCAN", "program": "dft", "energy_above_hull_meV_per_atom": 1, "band_gap_eV": 0.3, "magnetic_order": "ferromagnetic"}, "notes_on_the_results": {"notes": ["The valence top is in the majority spin, and the conduction bottom in the other."]}, "run_times": {"this_property": ["HSE06 single point with band energies (11 atoms, 30 k-points, bands at 8 k-points, spin-polarised): 58 s on 16 vCPUs (Intel Xeon).", "PBEsol+U single point (11 atoms, 12 k-points, spin-polarised): 8 s on 4 vCPUs (Intel Xeon).", "HSE06 single point (11 atoms, 30 k-points, spin-polarised): 28 s on 16 vCPUs (Intel Xeon).", "Together these used 23 vCPU-minutes."]}}